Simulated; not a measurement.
{"formula": "Ga2S3", "space_group": "P6_1", "property": "relaxed structure and formation energy", "method": {"name": "r²SCAN", "program": "dft", "known_error": "On compounds other than oxides and halides in our tests, it missed measured formation enthalpies by 0.06 eV per atom and volumes by 1.6% on average. Its competing phases and elements may have used one too. Put on one zero, their energies agreed within 0.13 meV per atom in nine of ten, but about one magnetic run in fifty ended in another state."}, "notes": ["A learned potential took the relaxation's first steps, and DFT finished it. No distortion of lower symmetry was looked for, except any that an order of spins or orbitals brings, so the crystal may be unstable against one.", "The hull is built from a list of measured and predicted phases of these elements, in the same method. Most of those were relaxed by a learned potential and then loosely by DFT, which in a few left the potential's cell as it was.", "A label such as Ga1 counts that element's sites, in the structure's order.", "The formation energy is relative to α-Ga and orthorhombic S₈.", "The gap in r²SCAN is typically 20 to 30% too narrow, by our tests."], "structure": {"cell": {"a": 6.477, "c": 18.14}, "sites": [["Ga", "6a", 0.0055, 0.3316, 0], ["Ga", "6a", 0.0183, 0.364, 0.6636], ["S", "6a", 0.0014, 0.3457, 0.872], ["S", "6a", 0.0149, 0.3337, 0.5363], ["S", "6a", 0.0138, 0.6744, 0.7113]], "relaxed_in": "r²SCAN", "before_relaxation": {"source": "a calculated one from the Materials Cloud three-dimensional crystals database, as copied in the data set Massive Atomic Diversity", "space_group": "P6_1", "cell": {"a": 6.394, "c": 17.999}, "sites": [["Ga", "6a", 0.0052, 0.3315, 0], ["Ga", "6a", 0.017, 0.3629, 0.6641], ["S", "6a", 0.0021, 0.3562, 0.8711], ["S", "6a", 0.0051, 0.324, 0.5361], ["S", "6a", 0.0053, 0.6743, 0.7119]]}}, "values": {"formation_energy_eV_per_atom": -0.813, "energy_above_hull_meV_per_atom": 0, "cohesive_energy_eV_per_atom": 3.72, "band_gap_eV": 2.31, "gap_is_direct": true, "least_direct_gap_eV": 2.31, "density_g_per_cm3": 3.56, "volume_Å3_per_atom": 21.97, "magnetic_order": "none", "dimensions_of_bonding": 3, "is_polar": true, "nearest_neighbours_Å": {"Ga–S": 2.2}, "neighbours": {"Ga1": "4 S at 2.20 to 2.33 Å [GaS₄ tetrahedron, angles 104 to 113°]", "Ga2": "4 S at 2.20 to 2.34 Å [GaS₄ tetrahedron, angles 105 to 118°]", "S1": "3 Ga (2 at 2.31 and 1 at 2.32 Å)", "S2": "3 Ga (1 at 2.32, 1 at 2.33 and 1 at 2.34 Å)", "S3": "2 Ga at 2.20 Å (107° apart)"}, "shortest_distances_of_other_pairs_Å": {"Ga–Ga": 3.54}, "lowest_mixture_of_other_formulas": [{"formula": "Ga7S10", "space_group": "R32", "share_of_atoms": 0.971, "formation_energy_eV_per_atom": -0.804, "structure_is_by_analogy": true}, {"formula": "S", "share_of_atoms": 0.029}], "energy_above_that_mixture_meV_per_atom": -32}, "measured": ["Measured on Ga2S3 (Cc): band gap 3.2 eV.", "Measured on Ga2S3 (α): band gap 3.42 eV (77 K, transmission and reflectivity).", "Measured on Ga2S3 (Cc): band gap 2.8 eV.", "Measured on Ga2S3 (Cc): cohesive energy 3.92 eV per atom (heats of formation).", "Measured on Ga2S3 (hexagonal): density 3.7 g/cm³.", "Measured on Ga2S3 (monoclinic, wurtzite superstructure, Cc): density 3.77 g/cm³.", "Measured on Ga2S3 (β): density 3.63 g/cm³ (300 K).", "Measured on Ga2S3 (Cc): formation enthalpy -122.8 kcal/mol (298 K).", "Measured on Ga2S3 (Cc): volume 21.34 Å³/atom (294 K, diffraction)."], "notes_on_the_results": {"notes": ["Through its 4 S, each Ga shares corners with 7 Ga (Ga–S–Ga 102 to 113°).", "Another structure of this formula, a measured one (COD 8101056) in space group Cc, is level with the crystal, and has nearly the same volume.", "No moments survive from a start with parallel spins.", "The band gap is direct, at Γ."]}, "run_times": {"relaxation_and_ground_state": ["The learned potential PET-MAD, first guess at the structure, which DFT may not use (30 atoms): 14 s on 4 vCPUs (AMD EPYC).", "r²SCAN single point, 2 runs (30 atoms): 16 s (72 k-points) and 18 s (32 k-points, spin-polarised) on 16 vCPUs (AMD EPYC).", "r²SCAN relaxation (30 atoms, 32 k-points, 5 steps): 21 s on 16 vCPUs (AMD EPYC).", "r²SCAN single point with band energies (30 atoms, 32 k-points, bands at 50 k-points): 39 s on 16 vCPUs (AMD EPYC).", "r²SCAN single point with band energies (30 atoms, 32 k-points, bands at 3 k-points): 30 s on 4 vCPUs (AMD EPYC).", "Together these used 28 vCPU-minutes."]}}